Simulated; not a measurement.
{"formula": "ErNiGa2", "space_group": "Cmcm", "property": "electric field gradients and quadrupole couplings", "method": {"name": "r²SCAN", "program": "our DFT code", "known_error": "In our tests on 74 crystals, 83 quadrupole couplings of various elements lay typically 10% from the measured ones, and within 25% four times in five, though small ones can be far off."}, "notes": ["The gradients are for atoms at rest. Vzz is the tensor's principal value of largest size. A coupling is the size of eQVzz/h, for the isotope's tabulated quadrupole moment Q (Stone, IAEA, INDC(NDS)-0833, 2021).", "The gradient at Ni is less sure than the known error says. In our repeats of gradients over 0.3 × 10²¹ V/m² that passed our other checks, our DFT code's and VASP's sizes differed by over a quarter at 17 of 48 sites of Ni and 12 of 44 of Ir, against 4% of all others.", "In our tests on five metals of lanthanides with 4f in the core, each relaxed in both codes, our DFT code's and VASP's gradients at atoms other than the lanthanide and Pt differed by up to a quarter, and small ones and their asymmetries by more.", "Any hyperfine field from the 4f moments of Er is left out.", "The remaining notes are on the crystal's structure and ground state.", "Er is calculated as trivalent, with its 4f electrons held in the core, so their moment and levels are left out. Its PAW file is pslibrary's, regenerated with an added f projector that was set by agreement with VASP."], "caution": "Some of these results are doubtful; see the notes after them.", "structure": {"cell": {"a": 4.077, "b": 9.922, "c": 6.57}, "sites": [["Er", "4c", 0, 0.0725, 0.25], ["Ni", "4c", 0, 0.7904, 0.25], ["Ga", "8f", 0, 0.3562, 0.054]], "relaxed_in": "r²SCAN", "starting_structure": "a calculated one from the Materials Project"}, "values": {"sites": {"Er": {"Vzz_1e21_V_per_m2": null}, "Ni": {"Vzz_1e21_V_per_m2": 3.22, "asymmetry": 0.56, "isotope": "61Ni", "quadrupole_coupling_size_MHz": 12.6, "highest_NQR_line_MHz": 6.62}, "Ga": {"Vzz_1e21_V_per_m2": 6.22, "asymmetry": 0.07, "Vzz_axis": "along b", "isotope": "69Ga", "quadrupole_coupling_size_MHz": 25.7, "highest_NQR_line_MHz": 12.9}}}, "ground_state": {"method": "r²SCAN", "program": "our DFT code", "energy_above_hull_meV_per_atom": 0, "magnetic_order_without_4f_moments": "none"}, "notes_on_the_results": {"notes": ["In 10²¹ V/m², Vzz comes out as −10.2 (asymmetry 0.95) at Er. That isn't given as a value, since the 4f electrons are frozen as a round shell, which leaves out their own gradient.", "Among the atoms of Ga, Vzz lies along 2 different directions.", "By Löwdin's projections, Ga's p orbital along the axis of Vzz holds 0.72 electrons, and the two across it 0.85 each on average. These counts move charge from anions to cations, so they compare only between sites with like neighbours, and to about 0.03 electron. In our tests an imbalance of under 0.2 electron followed the gradient poorly.", "At Ni, a coarser mesh of k-points may change the gradient by up to a quarter, or by 0.04 × 10²¹ V/m² where it is small.", "Where the asymmetry is near 1, Vzz's sign and axis say little.", "The remaining notes are on the crystal's structure and ground state.", "Learned potentials relaxed some other structures of this formula and put them higher, and DFT didn't calculate them, so one may still be lower."]}, "run_times": {"this_property": ["Our DFT code, r²SCAN single point with electric field gradients, 2 runs (8 atoms): 19 s (1,536 k-points) and 32 s (3,240 k-points) on 16 vCPUs (AMD EPYC).", "Our DFT code, r²SCAN single point (8 atoms, 750 k-points): 35 s on 4 vCPUs (AMD EPYC).", "Together these used 16 vCPU-minutes."]}}